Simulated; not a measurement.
{"formula": "BiIn2S4", "space_group": "Imma", "property": "surface energy and work function", "of": {"face": "(1 0 1)", "terminations": ["In, with In at 0.87 Å and 4 S at 1.62 Å beneath it as cut", "In, with 4 S at 0.75 Å beneath it as cut"]}, "method": {"name": "r²SCAN+rVV10 on a slab", "program": "dft", "known_error": "In our r²SCAN tests, work functions were 0.2 eV too low on average and up to 0.7 (37 faces of 16 crystals), and five elements' mean surface energies within 21% of measurement; compounds' are untested."}, "notes": ["The surface stress is rough: in our test on one face of a metal, it went from 0.8 to 1.9 N/m with the mesh and the thickness.", "The cut breaks 9.0 In–S (2.56 to 2.70 Å) bonds per nm², for the two new faces together.", "The slab's two sides differ, so its energy and stress are their means, and any pair of numbers is in the order of the terminations.", "The slab is bare and stoichiometric. A learned potential (PET-OMat) chose its cut and starting positions, from which r²SCAN+rVV10 relaxed it, with its middle held. A reconstruction may have been missed, and no other thickness was tried.", "The values leave out spin–orbit coupling.", "The remaining notes are on the crystal's structure and ground state.", "Another structure of this formula, one built by analogy with a form of BiGa₂S₄, in space group P4/nnc, lies 79 meV per atom below the crystal."], "caution": "Some of these results are doubtful; see the notes after them.", "values": {"mean_surface_energy_J_per_m2": 0.27, "work_function_eV": [5.18, 5.31], "mean_tensile_surface_stress_averaged_over_directions_N_per_m": 1.4, "outer_atoms_move_out_from_slab_middle_A": [{"In": 0.2}, {"In": -1.13}]}, "structure": {"cell": {"a": 7.875, "b": 8.095, "c": 11.25}, "sites": [["Bi", "4a", 0, 0, 0], ["In", "4c", 0.25, 0.25, 0.25], ["In", "4e", 0, 0.25, 0.6342], ["S", "8h", 0, 0.024, 0.2501], ["S", "8i", 0.2487, 0.25, 0.0102]], "relaxed_in": "r²SCAN+rVV10", "starting_structure": "a calculated one from the Alexandria database", "slab": {"atoms": 28, "thickness_A": 12.9, "surface_cell": {"a": 7.97, "b": 7.97, "gamma": 119.0}}}, "ground_state": {"method": "r²SCAN+rVV10", "program": "dft", "energy_above_hull_meV_per_atom": 120, "magnetic_order": "none"}, "notes_on_the_results": {"notes": ["Relaxing moves In atoms by up to 1.1 Å, so the values are of a face that has rearranged, and may no longer end as it was cut.", "The atoms of so soft a crystal can stay where the learned potential left them, with forces under the limit, so the outer atoms' moves are unsure.", "Another cut of this face gives 0.28 J/m².", "The remaining notes are on the crystal's structure and ground state.", "Spin–orbit coupling takes the ground state's density of states at the Fermi level from 0.25 to 0.30 per eV per atom."]}, "run_times": {"this_property": ["The learned potential PET-OMat, first guess at the structure, which DFT may not use (14 atoms): 8 s on 4 vCPUs (Intel Xeon).", "The learned potential PET-OMat, screening and relaxations of candidate slabs, 3 runs (at most 112 atoms): from 71 s (1 face) to 13 min (12 faces) on 16 vCPUs, summing to 16 min.", "r²SCAN+rVV10 relaxation in a fixed cell, 2 runs (cell with vacuum, 6 steps): 5 s (28 atoms, 25 k-points) and 6 s (56 atoms, 15 k-points) on one H100 GPU.", "r²SCAN+rVV10 single point, 2 runs: 93 s (14 atoms, 490 k-points) and 15 min (28 atoms, 49 k-points, cell with vacuum) on 4 vCPUs.", "r²SCAN+rVV10 single point, 2 runs: 12 s (14 atoms, 539 k-points) and 52 s (28 atoms, 308 k-points) on 16 vCPUs (AMD EPYC).", "r²SCAN+rVV10 single point, 2 runs: 5 s (56 atoms, 28 k-points, cell with vacuum) and 6 s (28 atoms, 336 k-points) on one H100 GPU.", "r²SCAN+rVV10 single point with band energies, 2 runs (56 atoms, 28 k-points, bands at 17 k-points, cell with vacuum): 3.6 min each on 16 vCPUs (Intel Xeon).", "r²SCAN+rVV10 relaxation in a fixed cell, 5 runs (cell with vacuum): from 63 s (28 atoms, 25 k-points, 7 steps) to 5.1 min (56 atoms, 15 k-points, 12 steps) on 16 vCPUs (Intel Xeon), summing to 16 min.", "r²SCAN+rVV10 single point, 7 runs: from 40 s (14 atoms, 588 k-points) to 4.0 min (56 atoms, 28 k-points, cell with vacuum) on 16 vCPUs (Intel Xeon), summing to 12 min.", "Together these used 15 vCPU-hours and 22 s of an H100.", "These runs were for 7 cuts of its faces together."]}}